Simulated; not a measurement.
{"formula": "AgMgGaTe3", "space_group": "Cm", "property": "infrared spectrum", "method": {"name": "r²SCAN+rVV10, from the harmonic vibrations at Γ and the Born charges, with the response to a field in r²SCAN", "program": "dft", "known_error": "In our tests of r²SCAN on 200 measured infrared and Raman lines of 41 crystals, half of the frequencies were within 1.6% and nine in ten within 7%, soft ones worst, but no intensity was compared with a measurement."}, "notes": ["By symmetry, the optical modes are 10A′ + 5A″, seen in both Raman and infrared spectra.", "Only a few kinds of bond are examined in naming a mode's motion, so it may also stretch others.", "The lines are at their harmonic, transverse frequencies. Stability away from Γ wasn't calculated. Intensities are areas, averaged over directions and for a mole of the formula as it's written. A relative one has the largest as 100. Brackets give the direction of the field that is absorbed. Only the main shares of the kinetic energy are given.", "The values leave out spin–orbit coupling.", "The remaining notes are on the crystal's structure and ground state.", "r²SCAN+rVV10 puts Cu's and Ag's filled d levels too high, so such a compound's gap is typically 0.6 to 1.1 eV too narrow, and can close."], "caution": "Some of these results are doubtful; see the notes after them.", "structure": {"cell": {"a": 14.784, "b": 4.408, "c": 6.409, "beta": 115.9}, "sites": [["Ag", "2a", 0, 0, 0], ["Mg", "2a", 0.328, 0, 0.3292], ["Ga", "2a", 0.6594, 0, 0.6423], ["Te", "2a", 0.1619, 0, 0.8896], ["Te", "2a", 0.4988, 0, 0.2574], ["Te", "2a", 0.8239, 0, 0.5852]], "relaxed_in": "r²SCAN+rVV10", "starting_structure": "a calculated one, made by putting other elements into a structure from the Materials Project or the Crystallography Open Database and relaxing it with the learned potential PET-OMat"}, "values": {"infrared_active_lines": 15, "strongest_line_cm-1": 269, "its_intensity_km_per_mol": 221, "total_intensity_km_per_mol": 1051, "highest_polar_longitudinal_frequency_cm-1": 284, "lines": [{"frequency_cm-1": 29, "symmetry": "A″ (∥ b)", "relative_intensity": 0, "raman_active": true, "kinetic_energy": "Te 56%, Ag 35%"}, {"frequency_cm-1": 55, "symmetry": "A″ (∥ b)", "relative_intensity": 0, "raman_active": true, "kinetic_energy": "Te 67%, Ga 23%"}, {"frequency_cm-1": 58, "symmetry": "A′ (⊥ b)", "relative_intensity": 0, "raman_active": true, "kinetic_energy": "Ag 45%, Te 42%"}, {"frequency_cm-1": 68, "symmetry": "A′ (⊥ b)", "relative_intensity": 0, "raman_active": true, "kinetic_energy": "Te 49%, Ag 33%"}, {"frequency_cm-1": 109, "symmetry": "A′ (⊥ b)", "relative_intensity": 0, "raman_active": true, "kinetic_energy": "Te 93%"}, {"frequency_cm-1": 122, "symmetry": "A′ (⊥ b)", "relative_intensity": 7, "raman_active": true, "kinetic_energy": "Te 58%, Ag 34%"}, {"frequency_cm-1": 125, "symmetry": "A′ (⊥ b)", "relative_intensity": 8, "raman_active": true, "kinetic_energy": "Te 50%, Ag 43%"}, {"frequency_cm-1": 135, "symmetry": "A″ (∥ b)", "relative_intensity": 15, "raman_active": true, "kinetic_energy": "Te 54%, Ag 45%"}, {"frequency_cm-1": 139, "symmetry": "A′ (⊥ b)", "relative_intensity": 0, "raman_active": true, "kinetic_energy": "Te 95%"}, {"frequency_cm-1": 158, "symmetry": "A″ (∥ b)", "relative_intensity": 77, "raman_active": true, "kinetic_energy": "Ga 60%, Te 40%", "motion": "stretches Ga–Te"}, {"frequency_cm-1": 204, "symmetry": "A′ (⊥ b)", "relative_intensity": 53, "raman_active": true, "kinetic_energy": "Ga 70%, Te 30%", "motion": "stretches Ga–Te"}, {"frequency_cm-1": 222, "symmetry": "A′ (⊥ b)", "relative_intensity": 49, "raman_active": true, "kinetic_energy": "Ga 71%, Te 29%", "motion": "stretches Ga–Te"}, {"frequency_cm-1": 239, "symmetry": "A′ (⊥ b)", "relative_intensity": 95, "raman_active": true, "kinetic_energy": "Mg 86%"}, {"frequency_cm-1": 250, "symmetry": "A″ (∥ b)", "relative_intensity": 71, "raman_active": true, "kinetic_energy": "Mg 83%, Te 17%"}, {"frequency_cm-1": 269, "symmetry": "A′ (⊥ b)", "relative_intensity": 100, "raman_active": true, "kinetic_energy": "Mg 89%"}]}, "ground_state": {"method": "r²SCAN+rVV10", "program": "dft", "energy_above_hull_meV_per_atom": 31, "magnetic_order": "none"}, "notes_on_the_results": {"notes": ["The second strongest line, at 239 cm⁻¹, is 95% as strong as the strongest, so a small error could make them change places.", "The Born charges, as means over directions and each element's atoms, are 1.06 for Ag, 1.97 for Mg, 2.57 for Ga and −1.87 for Te. A line's dipole needn't follow from the mean Born charges, since their principal values run from 2.12 to 3.06 for Ga and from −2.81 to −1.11 for Te."]}, "run_times": {"this_property": ["r²SCAN+rVV10 finite-difference Γ-point phonons with their ground state (6 atoms, 192 k-points): 8 s on one H100 GPU.", "r²SCAN DFPT permittivity and Born charges with their ground state (6 atoms, 192 k-points, further k-points of its own for the field's response): 47 s on 16 vCPUs (AMD EPYC).", "Together these used 13 vCPU-minutes and 8 s of an H100."]}}